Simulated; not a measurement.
{"series": "Ions by the loss of H from the sulfonic acids RSO3H, in the gas", "what_changes": "the group R", "about": "These values are gathered from the members' own records, and the series may have further members that aren't given here. A pair of members is compared in the methods that have both. The methods disagree on it if two put it in opposite orders, each by more than any stated margin, and it's otherwise too close to tell if one is within that margin. Signs are counted likewise. A percentage is null where the mean size is within the margin. Agreement between methods doesn't show that they're right.", "quantities": [{"quantity": "the threshold at 0 K of dissociative attachment, with the electron on what is lost, in eV", "methods_and_checks": ["A threshold is the least energy that an electron has to bring for the parts at rest, with no barrier or resonance calculated, and a negative one means that the step gives out energy. Single points in PySCF, in a triple-zeta basis with diffuse functions (quadruple zeta for CCSD(T)), on ωB97X-D3(BJ) structures, with a shared spin–orbit shift and, unless the value is vertical, zero-point energy. A member may never have been made. Each ion has the lowest form that any start reached. Other isomers weren't searched for, and may lie lower. Thresholds of attachment aren't checked against measurements."], "members": [{"member": "e⁻ + H2SO4 → HOSO3 + H⁻", "ωB97M-V": 3.9, "PBE0-D3(BJ)": 3.83, "r²SCAN-D4": 3.56, "B2GP-PLYP-D3(BJ)": 4.08, "CCSD(T)": 3.97}, {"member": "e⁻ + FSO3H → OSFO2 + H⁻", "ωB97M-V": 3.93, "PBE0-D3(BJ)": 3.86, "r²SCAN-D4": 3.58, "B2GP-PLYP-D3(BJ)": 4.13, "CCSD(T)": 4.0}, {"member": "e⁻ + MeSO3H → CH2SO2OH + H⁻", "ωB97M-V": 3.69, "PBE0-D3(BJ)": 3.72, "r²SCAN-D4": 3.54, "B2GP-PLYP-D3(BJ)": 3.87, "CCSD(T)": 3.73}, {"member": "e⁻ + MeSO3H → CH3SO3 + H⁻", "ωB97M-V": 3.84, "PBE0-D3(BJ)": 3.77, "r²SCAN-D4": 3.51, "B2GP-PLYP-D3(BJ)": 4.03, "CCSD(T)": 3.91}, {"member": "e⁻ + CF3SO3H → CF3SO3 + H⁻", "ωB97M-V": 3.94, "PBE0-D3(BJ)": 3.86, "r²SCAN-D4": 3.59, "B2GP-PLYP-D3(BJ)": 4.12, "CCSD(T)": 3.99}], "agreement": {"margin": 0.05, "all methods": {"on_each_member's_sign": {"agree": 5, "disagree": 0}, "on_each_pair's_order": {"agree": 2, "disagree": 0, "too_close_to_tell": 8}}, "PBE0-D3(BJ) against ωB97M-V": {"on_each_member's_sign": {"agree": 5, "disagree": 0}, "on_each_pair's_order": {"agree": 6, "disagree": 0, "too_close_to_tell": 4}, "mean_difference": -0.052, "mean_absolute_difference_as_percent_of_the_mean_size": 1.7, "mean_absolute_difference_in_changes_between_members_as_percent_of_their_mean_size": 37.3}, "r²SCAN-D4 against ωB97M-V": {"on_each_member's_sign": {"agree": 5, "disagree": 0}, "on_each_pair's_order": {"agree": 2, "disagree": 0, "too_close_to_tell": 8}, "mean_difference": -0.304, "mean_absolute_difference_as_percent_of_the_mean_size": 7.9, "mean_absolute_difference_in_changes_between_members_as_percent_of_their_mean_size": 71.2}, "B2GP-PLYP-D3(BJ) against ωB97M-V": {"on_each_member's_sign": {"agree": 5, "disagree": 0}, "on_each_pair's_order": {"agree": 6, "disagree": 0, "too_close_to_tell": 4}, "mean_difference": 0.186, "mean_absolute_difference_as_percent_of_the_mean_size": 4.8, "mean_absolute_difference_in_changes_between_members_as_percent_of_their_mean_size": 8.5}, "CCSD(T) against ωB97M-V": {"on_each_member's_sign": {"agree": 5, "disagree": 0}, "on_each_pair's_order": {"agree": 7, "disagree": 0, "too_close_to_tell": 3}, "mean_difference": 0.06, "mean_absolute_difference_as_percent_of_the_mean_size": 1.6, "mean_absolute_difference_in_changes_between_members_as_percent_of_their_mean_size": 13.6}}}, {"quantity": "the threshold at 0 K of dissociative ionisation, in eV"}, {"quantity": "the threshold at 0 K of dissociative attachment, with the electron on what remains, in eV", "methods_and_checks": ["A threshold is the least energy that an electron has to bring for the parts at rest, with no barrier or resonance calculated, and a negative one means that the step gives out energy. Single points in PySCF, in a triple-zeta basis with diffuse functions (quadruple zeta for CCSD(T)), on ωB97X-D3(BJ) structures, with a shared spin–orbit shift and, unless the value is vertical, zero-point energy. A member may never have been made. Each ion has the lowest form that any start reached. Other isomers weren't searched for, and may lie lower. Thresholds of attachment aren't checked against measurements."], "members": [{"member": "e⁻ + H2SO4 → HOSO3⁻ + H", "ωB97M-V": -0.08, "PBE0-D3(BJ)": -0.1, "r²SCAN-D4": -0.11, "B2GP-PLYP-D3(BJ)": -0.18, "CCSD(T)": -0.12}, {"member": "e⁻ + FSO3H → OSFO2⁻ + H", "ωB97M-V": -0.52, "PBE0-D3(BJ)": -0.54, "r²SCAN-D4": -0.54, "B2GP-PLYP-D3(BJ)": -0.62, "CCSD(T)": -0.55}, {"member": "e⁻ + MeSO3H → CH2SO2OH⁻ + H", "ωB97M-V": 2.07, "PBE0-D3(BJ)": 2.07, "r²SCAN-D4": 2.05, "B2GP-PLYP-D3(BJ)": 2.06, "CCSD(T)": 2.09}, {"member": "e⁻ + MeSO3H → CH3SO3⁻ + H", "ωB97M-V": 0.22, "PBE0-D3(BJ)": 0.2, "r²SCAN-D4": 0.19, "B2GP-PLYP-D3(BJ)": 0.13, "CCSD(T)": 0.17}, {"member": "e⁻ + CF3SO3H → CF3SO3⁻ + H", "ωB97M-V": -0.62, "PBE0-D3(BJ)": -0.62, "r²SCAN-D4": -0.62, "B2GP-PLYP-D3(BJ)": -0.71, "CCSD(T)": -0.67}], "agreement": {"margin": 0.05, "all methods": {"on_each_member's_sign": {"agree": 5, "disagree": 0}, "on_each_pair's_order": {"agree": 10, "disagree": 0}}, "PBE0-D3(BJ) against ωB97M-V": {"on_each_member's_sign": {"agree": 5, "disagree": 0}, "on_each_pair's_order": {"agree": 10, "disagree": 0}, "mean_difference": -0.012, "mean_absolute_difference_as_percent_of_the_mean_size": 1.7, "mean_absolute_difference_in_changes_between_members_as_percent_of_their_mean_size": 1.0}, "r²SCAN-D4 against ωB97M-V": {"on_each_member's_sign": {"agree": 5, "disagree": 0}, "on_each_pair's_order": {"agree": 10, "disagree": 0}, "mean_difference": -0.02, "mean_absolute_difference_as_percent_of_the_mean_size": 2.8, "mean_absolute_difference_in_changes_between_members_as_percent_of_their_mean_size": 1.1}, "B2GP-PLYP-D3(BJ) against ωB97M-V": {"on_each_member's_sign": {"agree": 5, "disagree": 0}, "on_each_pair's_order": {"agree": 10, "disagree": 0}, "mean_difference": -0.078, "mean_absolute_difference_as_percent_of_the_mean_size": 11.1, "mean_absolute_difference_in_changes_between_members_as_percent_of_their_mean_size": 3.1}, "CCSD(T) against ωB97M-V": {"on_each_member's_sign": {"agree": 5, "disagree": 0}, "on_each_pair's_order": {"agree": 10, "disagree": 0}, "mean_difference": -0.03, "mean_absolute_difference_as_percent_of_the_mean_size": 5.4, "mean_absolute_difference_in_changes_between_members_as_percent_of_their_mean_size": 2.6}}}]}